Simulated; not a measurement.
{"formula": "La2Rh4AlSi3", "space_group": "P-4m2", "property": "plasma frequency and Fermi velocity", "method": {"name": "r²SCAN", "program": "The DFT code and BoltzTraP2 26.3.1", "known_error": "In our tests on 28 metals, its plasma frequencies missed the measured ones by 13% in the median and were mostly too high, most of all in the magnets Fe and FeSn, at 1.7 and 2.6 times the measured."}, "notes": ["BoltzTraP2 interpolated the bands from 288 irreducible k-points. The sums over the Fermi surface are at 300 K, without spin–orbit coupling. The plasma frequency is Drude's, unscreened. All electrons are taken to have one mean free path λ, which isn't calculated. Correlations that make electrons heavier are left out."], "structure": {"cell": {"a": 4.188, "c": 10.126}, "sites": [["La", "2g", 0, 0.5, 0.252], ["Rh", "1a", 0, 0, 0], ["Rh", "1b", 0.5, 0.5, 0], ["Rh", "2g", 0, 0.5, 0.6338], ["Al", "1c", 0.5, 0.5, 0.5], ["Si", "1d", 0, 0, 0.5], ["Si", "2g", 0, 0.5, 0.8771]], "relaxed_in": "r²SCAN", "starting_structure": "a calculated one from the Alexandria database"}, "values": {"plasma_frequency_eV": 3.78, "rms_fermi_velocity_1e5_m_per_s": 3.76, "resistivity_times_mean_free_path_1e-16_ohm_m2": 14.2, "lowest_plasma_frequency_eV": 2.32, "highest_plasma_frequency_eV": 4.32, "resistivity_times_mean_free_path_along_best_axis_1e-16_ohm_m2": 11.0, "resistivity_times_mean_free_path_along_worst_axis_1e-16_ohm_m2": 35.4}, "ground_state": {"method": "r²SCAN", "program": "dft", "energy_above_hull_meV_per_atom": 45, "magnetic_order": "none"}, "notes_on_the_results": {"notes": ["The plasma frequency is 4.32 eV in the ab plane and 2.32 along c, with a root mean square of 3.78. On their own k-mesh, these sums have 0.69 states per eV and atom at the Fermi level.", "The resistivity times λ is 11.0 × 10⁻¹⁶ Ω m² in the ab plane and 35.4 along c, with a harmonic mean of 14.2."]}, "run_times": {"this_property": ["r²SCAN single point with band energies (10 atoms, 256 k-points, bands at 50 k-points): 25 s on 4 vCPUs (AMD EPYC).", "r²SCAN single point with band energies, 4 runs (10 atoms, 256 k-points): from 11 s (bands at 126 k-points) to 32 s (bands at 320 k-points) on 16 vCPUs (AMD EPYC), summing to 84 s.", "BoltzTraP2, band interpolation and Boltzmann transport, 3 runs (10 atoms, 7 bands): from 4 s (126 irreducible k-points) to 5 s (50 irreducible k-points) on 4 vCPUs (AMD EPYC), summing to 13 s.", "Together these used 25 vCPU-minutes."]}}